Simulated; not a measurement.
{"subject": "A step of wet etching: the Si–O bond of Si(OH)₃–OSi(OH)₃, attacked in water by H₃PO₄, with 3 further water molecules", "context": "The cluster is a free molecule that stands for one site of SiO₂, with no lattice to hold it. The etchant is met in hot phosphoric acid. Clusters and etchants are crossed systematically, so this needn't be a workable etch, and one step's rate isn't a film's etch rate.", "cluster_smiles": "O[Si](O)(O)[O:2][Si:1](O)(O)O", "etchant_smiles": "[OH:3]P(O)(O)=O", "numbered_atoms": "1 is the centre, 2 leaves it, and 3 or an atom like it attacks. Protons on N, O, S and halogens are free to move, so the names are of the starting forms.", "total_charge": 0, "method": {"search": "A learned potential (OrbMol-v2), with a correction for the solvent that we fitted to DFT, searched at random for the complexes, intermediates and saddles, with protons passing directly or by way of the other molecules. It kept only paths on which the named etchant breaks the named bond, though a water may bind the centre too, and which leave the cluster's other bonds whole. So an attack by another of the molecules, on another bond or on a capping group may be faster. Most of that search ran on a quicker network that we taught to copy the potential, which then refined the lowest. All structures are closed shells, so no path by way of radicals, or of the solid's own electrons and holes, was searched.", "structures_and_vibrations": "B3LYP-D4 in PySCF, in a C-PCM continuum of water with SMD's radii (but at least 2 Å for metals), then converged the lowest candidates, followed each saddle downhill to both its ends by relaxations in short steps, and gave the vibrations, by differences of its forces. Its basis is def2-SVP on H to F, and def2-TZVP on heavier atoms without the main groups' f functions, with diffuse functions on N, chalcogens and halogens. Every structure, vibration and energy here is from DFT or beyond. ", "energies": "Final energies are single points by PySCF, in the def2-TZVPD basis with density fitting, in SMD's continuum of water at 25 °C, with SMD18's radii for Br and I and at least 2 Å for each metal. Elements past Kr have def2's scalar-relativistic core potentials, and there is no other relativity, no spin–orbit coupling and no counterpoise correction. The second continuum is C-PCM, with 1.2 times the van der Waals radii (1.32 Å for H, and at least 2.4 Å for metals) and no surface tensions. The values in a vacuum are on the same structures. There most ions with two or more negative charges don't bind their last electrons, which only the basis holds in. CCSD(T) is a composite estimate of its basis limit in a vacuum, with ωB97M-V's solvation energy added: Hartree–Fock in quadruple zeta, MP2's correlation extrapolated from triple and quadruple zeta (both by PySCF), and Psi4's DLPNO-CCSD(T) less its local MP2 in triple zeta, with its normal cut-offs, but for a tight one on pairs and looser ones on triples. The bases are jun-cc-pV(n+d)Z for H, B to F and Al to Cl, cc-pwCVnZ for the d block, and aug-cc-pwCVnZ less its highest diffuse shell for the heavier p block, with core potentials from Cu on. The d block's outer cores and the heavier p block's d shells are correlated, and other cores are frozen. On 14 small reactions of ours, the local approximation was 0.014 eV (0.6% of their mean size) from canonical CCSD(T) on average, and at most 0.04 eV (3%), and bound every complex a little too weakly.", "charges_and_bond_orders": "Charges, Wiberg's bond orders (both in intrinsic atomic orbitals) and frontier levels are ωB97M-V's in SMD. Atoms are numbered by their lines in that point's own structure, and angles are in degrees.", "free_energies": "A free energy adds to each method's energy the zero-point and thermal terms of a rigid rotor and harmonic oscillator, with Grimme's free-rotor entropy for soft modes, at 1 mol/L. Each state is the lowest arrangement that was found for it, with no symmetry number or entropy of conformers, so values are for one bond. Changes of conformer and of hydrogen bonds, the moves of protons away from an intermediate's centre or within the reactants' and products' complexes, and a metal's uptake of water are all taken to be fast.", "barriers_and_rates": "The barrier is the largest rise in free energy along the path, from the separate reactants, their complex, or any intermediate that is reached before that rise's top. B3LYP-D4, with estimated thermal terms, judges which minima off the path are so reached. But where such a minimum seemed deep enough to raise the barrier, and its way in lay within about 30 kJ/mol of that top, ωB97M-V at 25 °C settles it for all methods. Every method's barrier is along the path that is lowest by ωB97M-V, which needn't be its own lowest. Rates are Eyring's, with no tunnelling or recrossing. The continuum is that of pure water at 25 °C at every temperature, which is a rough stand-in for a hot or concentrated bath, and its own entropy is counted in the energy. Bringing molecules together costs a gas's entropy here, so a barrier from the separate reactants probably grows too fast with temperature, by roughly 15 kJ/mol in 100 K, and these rates give no reliable activation energy."}, "known_errors": "These calculations missed their check against measurements, in every method. On 31 measured rates of molecules in water, ωB97M-V's barriers are 13 kJ/mol (17%) off on average, which is over a hundredfold in rate. It orders 49 of 53 clearly different pairs of molecules' rates rightly, but its differences are about as far off as the measured ones are large. Against 19 etch rates of Si, Ge and their compounds, each taken as one site's barrier, it's 27 kJ/mol (30%) off, and orders only 16 of 21 clear pairs rightly, so it doesn't predict selectivities. Its 22 activation energies are 30 kJ/mol (51%) too low on average. No molecule tested an oxidation, fluoride's attack on Si, or any bond of Si or Ge but Si–O, and nothing tested HfO₂, ZrO₂, a low-k film or any III–V compound but AlN. For Si–O bonds, ωB97M-V's barriers are 13 kJ/mol (19%) too high on average for four methylsiloxanes with H₃O⁺ and OH⁻, but 30 (30%) too low against six etch rates of silica. In our own tests, three new searches in place of the one, with an earlier and less thorough way of following them up, moved 102 barriers by 4 kJ/mol (6%) on average, 13 of them by over 10, and by at most 26. Converging and vibrating the structures again in a triple-zeta basis on every atom moved 21 smaller cases' barriers by 1.2 kJ/mol (1.4%) on average, and by at most 4. The forces leave out the grid's response. Adding it, on a finer grid, moved 34 structures' free energies by 0.3 kJ/mol on average (0.4% of a typical barrier), and by at most 3.", "separate_reactants": {"about": "The zero of every level is the cluster alone at 1 mol/L, and the etchant together with its waters at 1 mol/L, each in the continuum.", "cluster": {"centre": "Si6", "centre's_charge": 1.98, "centre's_neighbours": [{"atoms": "Si6–O5", "group": "O(Si), which leaves", "length_ang": 1.624, "bond_order": 0.7, "charge": -1.03, "hydrogen_bonds_accepted": 0}, {"atoms": "Si6–O7", "group": "OH", "length_ang": 1.631, "bond_order": 0.75, "charge": -0.92, "hydrogen_bonds_accepted": 0, "angle_from_the_leaving_atom": 113}, {"atoms": "Si6–O8", "group": "OH", "length_ang": 1.633, "bond_order": 0.75, "charge": -0.92, "hydrogen_bonds_accepted": 0, "angle_from_the_leaving_atom": 106}, {"atoms": "Si6–O9", "group": "OH", "length_ang": 1.634, "bond_order": 0.76, "charge": -0.92, "hydrogen_bonds_accepted": 0, "angle_from_the_leaving_atom": 110}], "highest_filled_eV": -11.518, "lowest_empty_eV": 0.468}, "etchant_with_its_waters": {"molecules": "H₃PO₄ + 3 H₂O", "highest_filled_eV": -11.023, "imaginary_modes_counted_as_real_per_cm": ["14i"]}}, "mechanism": "associative: the centre takes a new group, and the bond breaks afterwards", "lowest_path_found": [{"point": "the reactants' complex", "molecules": "Si₂H₆O₇ + H₃PO₄ + 3 H₂O", "free_energy_at_25_C_kJ_per_mol": {"ωB97M-V": 4.3, "PBE0-D3(BJ)": -7.2, "r²SCAN-D4": -9.5, "LC-ωPBE-D3(BJ)": 5.5, "ωB97M-V in C-PCM": -3.2}, "energy_without_thermal_terms_by_ωB97M-V_kJ_per_mol": -76.7, "centre": "Si6", "centre's_charge": 1.96, "centre's_neighbours": [{"atoms": "Si6–O5", "group": "O(Si), which leaves", "length_ang": 1.636, "bond_order": 0.7, "charge": -1.02, "hydrogen_bonds_accepted": 0}, {"atoms": "Si6–O7", "group": "OH", "length_ang": 1.628, "bond_order": 0.77, "charge": -0.93, "hydrogen_bonds_accepted": 0, "angle_from_the_leaving_atom": 111}, {"atoms": "Si6–O8", "group": "OH", "length_ang": 1.634, "bond_order": 0.74, "charge": -0.91, "hydrogen_bonds_accepted": 1, "angle_from_the_leaving_atom": 109}, {"atoms": "Si6–O9", "group": "OH", "length_ang": 1.631, "bond_order": 0.76, "charge": -0.91, "hydrogen_bonds_accepted": 0, "angle_from_the_leaving_atom": 111}]}, {"point": "saddle 1", "what": "Between the two ends of its descents, Si6–O14 forms.", "unstable_mode_per_cm": "104i", "that_mode_mostly_changes": ["Si6–O14"], "free_energy_at_25_C_kJ_per_mol": {"ωB97M-V": 54.5, "PBE0-D3(BJ)": 55.1, "r²SCAN-D4": 48.6, "LC-ωPBE-D3(BJ)": 58.3, "ωB97M-V in C-PCM": 45.8}, "energy_without_thermal_terms_by_ωB97M-V_kJ_per_mol": -27.5, "note": "By ωB97M-V, with the thermal terms, it lies under a neighbouring minimum, and so is no barrier from that side.", "centre": "Si6", "centre's_charge": 1.92, "centre's_neighbours": [{"atoms": "Si6–O5", "group": "O(Si), which leaves", "length_ang": 1.636, "bond_order": 0.7, "charge": -1.01, "hydrogen_bonds_accepted": 0}, {"atoms": "Si6–O7", "group": "OH", "length_ang": 1.673, "bond_order": 0.69, "charge": -0.93, "hydrogen_bonds_accepted": 0, "angle_from_the_leaving_atom": 101}, {"atoms": "Si6–O8", "group": "OH", "length_ang": 1.654, "bond_order": 0.72, "charge": -0.88, "hydrogen_bonds_accepted": 1, "angle_from_the_leaving_atom": 120}, {"atoms": "Si6–O9", "group": "OH", "length_ang": 1.672, "bond_order": 0.68, "charge": -0.85, "hydrogen_bonds_accepted": 2, "angle_from_the_leaving_atom": 115}, {"atoms": "Si6–O14", "group": "O(P)", "length_ang": 2.243, "bond_order": 0.21, "charge": -0.99, "hydrogen_bonds_accepted": 0, "angle_from_the_leaving_atom": 81}]}, {"point": "intermediate 1", "what": "an adduct", "molecules": "Si₂H₈PO₁₁⁻ + H₃O⁺ + 2 H₂O", "free_energy_at_25_C_kJ_per_mol": {"ωB97M-V": 61.3, "PBE0-D3(BJ)": 53.4, "r²SCAN-D4": 49.0, "LC-ωPBE-D3(BJ)": 58.4, "ωB97M-V in C-PCM": 59.2}, "energy_without_thermal_terms_by_ωB97M-V_kJ_per_mol": -28.7, "centre": "Si6", "centre's_charge": 1.88, "centre's_neighbours": [{"atoms": "Si6–O5", "group": "O(Si), which leaves", "length_ang": 1.67, "bond_order": 0.66, "charge": -1.02, "hydrogen_bonds_accepted": 0}, {"atoms": "Si6–O7", "group": "OH", "length_ang": 1.725, "bond_order": 0.63, "charge": -0.95, "hydrogen_bonds_accepted": 0, "angle_from_the_leaving_atom": 94}, {"atoms": "Si6–O8", "group": "OH", "length_ang": 1.694, "bond_order": 0.66, "charge": -0.85, "hydrogen_bonds_accepted": 1, "angle_from_the_leaving_atom": 125}, {"atoms": "Si6–O9", "group": "OH", "length_ang": 1.701, "bond_order": 0.64, "charge": -0.85, "hydrogen_bonds_accepted": 2, "angle_from_the_leaving_atom": 117}, {"atoms": "Si6–O14", "group": "O(P)", "length_ang": 1.83, "bond_order": 0.45, "charge": -0.98, "hydrogen_bonds_accepted": 0, "angle_from_the_leaving_atom": 88}]}, {"point": "saddle 2", "what": "Between the two ends of its descents, H32 moves from O17 to O5.", "unstable_mode_per_cm": "527i", "that_mode_mostly_changes": ["O17–H32", "O5–H32"], "free_energy_at_25_C_kJ_per_mol": {"ωB97M-V": 69.8, "PBE0-D3(BJ)": 62.0, "r²SCAN-D4": 56.3, "LC-ωPBE-D3(BJ)": 65.9, "ωB97M-V in C-PCM": 64.6}, "energy_without_thermal_terms_by_ωB97M-V_kJ_per_mol": -2.3, "note": "By ωB97M-V, with the thermal terms, it lies under a neighbouring minimum, and so is no barrier from that side.", "centre": "Si6", "centre's_charge": 1.88, "centre's_neighbours": [{"atoms": "Si6–O5", "group": "OH(Si), which leaves", "length_ang": 1.874, "bond_order": 0.42, "charge": -0.91, "hydrogen_bonds_accepted": 0}, {"atoms": "Si6–O7", "group": "OH", "length_ang": 1.656, "bond_order": 0.75, "charge": -0.9, "hydrogen_bonds_accepted": 0, "angle_from_the_leaving_atom": 89}, {"atoms": "Si6–O8", "group": "OH", "length_ang": 1.675, "bond_order": 0.68, "charge": -0.88, "hydrogen_bonds_accepted": 1, "angle_from_the_leaving_atom": 87}, {"atoms": "Si6–O9", "group": "OH", "length_ang": 1.746, "bond_order": 0.58, "charge": -0.88, "hydrogen_bonds_accepted": 1, "angle_from_the_leaving_atom": 179}, {"atoms": "Si6–O14", "group": "O(P)", "length_ang": 1.697, "bond_order": 0.6, "charge": -0.98, "hydrogen_bonds_accepted": 0, "angle_from_the_leaving_atom": 85}], "other_changing_bonds": [{"atoms": "O5–H32", "length_ang": 1.182, "bond_order": 0.43}, {"atoms": "O17–H32", "length_ang": 1.236, "bond_order": 0.39}]}, {"point": "intermediate 2", "what": "an adduct", "molecules": "Si₂H₉PO₁₁ + 3 H₂O", "free_energy_at_25_C_kJ_per_mol": {"ωB97M-V": 74.7, "PBE0-D3(BJ)": 72.1, "r²SCAN-D4": 67.2, "LC-ωPBE-D3(BJ)": 73.5, "ωB97M-V in C-PCM": 69.2}, "energy_without_thermal_terms_by_ωB97M-V_kJ_per_mol": -3.7, "centre": "Si6", "centre's_charge": 1.89, "centre's_neighbours": [{"atoms": "Si6–O5", "group": "OH(Si), which leaves", "length_ang": 1.911, "bond_order": 0.38, "charge": -0.85, "hydrogen_bonds_accepted": 0}, {"atoms": "Si6–O7", "group": "OH", "length_ang": 1.654, "bond_order": 0.75, "charge": -0.9, "hydrogen_bonds_accepted": 0, "angle_from_the_leaving_atom": 85}, {"atoms": "Si6–O8", "group": "OH", "length_ang": 1.672, "bond_order": 0.7, "charge": -0.88, "hydrogen_bonds_accepted": 1, "angle_from_the_leaving_atom": 85}, {"atoms": "Si6–O9", "group": "OH", "length_ang": 1.735, "bond_order": 0.6, "charge": -0.88, "hydrogen_bonds_accepted": 1, "angle_from_the_leaving_atom": 177}, {"atoms": "Si6–O14", "group": "O(P)", "length_ang": 1.69, "bond_order": 0.6, "charge": -0.97, "hydrogen_bonds_accepted": 0, "angle_from_the_leaving_atom": 85}]}, {"point": "saddle 3", "what": "Between the two ends of its descents, Si6–O5 breaks.", "unstable_mode_per_cm": "100i", "that_mode_mostly_changes": ["O5–Si6"], "free_energy_at_25_C_kJ_per_mol": {"ωB97M-V": 71.6, "PBE0-D3(BJ)": 69.6, "r²SCAN-D4": 66.9, "LC-ωPBE-D3(BJ)": 73.6, "ωB97M-V in C-PCM": 63.8}, "energy_without_thermal_terms_by_ωB97M-V_kJ_per_mol": -5.1, "note": "By ωB97M-V, with the thermal terms, it lies under a neighbouring minimum, and so is no barrier from that side.", "centre": "Si6", "centre's_charge": 1.91, "centre's_neighbours": [{"atoms": "Si6–O5", "group": "OH(Si), which leaves", "length_ang": 2.199, "bond_order": 0.24, "charge": -0.88, "hydrogen_bonds_accepted": 0}, {"atoms": "Si6–O7", "group": "OH", "length_ang": 1.632, "bond_order": 0.79, "charge": -0.89, "hydrogen_bonds_accepted": 0, "angle_from_the_leaving_atom": 83}, {"atoms": "Si6–O8", "group": "OH", "length_ang": 1.69, "bond_order": 0.65, "charge": -0.89, "hydrogen_bonds_accepted": 1, "angle_from_the_leaving_atom": 178}, {"atoms": "Si6–O9", "group": "OH", "length_ang": 1.656, "bond_order": 0.7, "charge": -0.87, "hydrogen_bonds_accepted": 2, "angle_from_the_leaving_atom": 81}, {"atoms": "Si6–O14", "group": "O(P)", "length_ang": 1.671, "bond_order": 0.63, "charge": -0.97, "hydrogen_bonds_accepted": 0, "angle_from_the_leaving_atom": 80}]}, {"point": "the products' complex", "molecules": "SiH₅PO₇ + SiH₄O₄ + 3 H₂O", "free_energy_at_25_C_kJ_per_mol": {"ωB97M-V": 19.8, "PBE0-D3(BJ)": 11.5, "r²SCAN-D4": 10.6, "LC-ωPBE-D3(BJ)": 21.3, "ωB97M-V in C-PCM": 16.8}, "energy_without_thermal_terms_by_ωB97M-V_kJ_per_mol": -56.0, "centre": "Si6", "centre's_charge": 1.96, "centre's_neighbours": [{"atoms": "Si6–O5", "group": "OH(Si), which leaves", "length_ang": 4.087, "bond_order": 0, "charge": -0.93, "hydrogen_bonds_accepted": 0}, {"atoms": "Si6–O7", "group": "OH", "length_ang": 1.618, "bond_order": 0.79, "charge": -0.93, "hydrogen_bonds_accepted": 0}, {"atoms": "Si6–O8", "group": "OH", "length_ang": 1.636, "bond_order": 0.74, "charge": -0.89, "hydrogen_bonds_accepted": 1}, {"atoms": "Si6–O9", "group": "OH", "length_ang": 1.616, "bond_order": 0.8, "charge": -0.93, "hydrogen_bonds_accepted": 0}, {"atoms": "Si6–O14", "group": "O(P)", "length_ang": 1.659, "bond_order": 0.64, "charge": -0.98, "hydrogen_bonds_accepted": 0}]}], "barrier": {"at_25_C_kJ_per_mol": {"ωB97M-V": 74.7, "PBE0-D3(BJ)": 79.2, "r²SCAN-D4": 76.6, "LC-ωPBE-D3(BJ)": 73.6, "ωB97M-V in C-PCM": 72.4}, "range_over_the_methods_kJ_per_mol": 6.8, "that_range_as_percent_of_ωB97M-V's_barrier": 9, "by_ωB97M-V_it_runs": "from the separate reactants to intermediate 2", "its_parts_by_ωB97M-V_kJ_per_mol": {"energy_in_a_vacuum": -73.1, "the_continuum": 69.4, "zero_point_energy": 15.0, "thermal_enthalpy": -4.8, "minus_T_times_entropy": 68.1}, "the_same_rise_by_the_structures'_B3LYP-D4_kJ_per_mol": 66.7}, "rates": [{"celsius": 25, "barrier_by_ωB97M-V_kJ_per_mol": 74.7, "log10_of_the_rate_per_second_with_1_mol_per_L_of_etchant": {"ωB97M-V": -0.3, "PBE0-D3(BJ)": -1.1, "r²SCAN-D4": -0.6, "LC-ωPBE-D3(BJ)": -0.1, "ωB97M-V in C-PCM": 0.1}, "log10_of_the_dilute_rate_constant_from_the_separate_reactants_by_ωB97M-V_L_per_mol_s": -0.3}, {"celsius": 80, "barrier_by_ωB97M-V_kJ_per_mol": 87.2, "log10_of_the_rate_per_second_with_1_mol_per_L_of_etchant": {"ωB97M-V": 0.0, "PBE0-D3(BJ)": 0.4, "r²SCAN-D4": 1.1, "LC-ωPBE-D3(BJ)": 0.1, "ωB97M-V in C-PCM": 0.8}}, {"celsius": 160, "barrier_by_ωB97M-V_kJ_per_mol": 105.3, "log10_of_the_rate_per_second_with_1_mol_per_L_of_etchant": {"ωB97M-V": 0.3, "PBE0-D3(BJ)": 0.6, "r²SCAN-D4": 1.2, "LC-ωPBE-D3(BJ)": 0.3, "ωB97M-V in C-PCM": 0.9}}], "another_path": {"mechanism": "associative: the centre takes a new group, and the bond breaks afterwards", "points": ["the reactants' complex", "saddle 1", "intermediate 1", {"point": "saddle 4", "what": "Between the two ends of its descents, Si6–O5 breaks and H32 moves from O17 to O5.", "unstable_mode_per_cm": "583i", "that_mode_mostly_changes": ["O5–H32", "O17–H32"], "free_energy_at_25_C_kJ_per_mol": {"ωB97M-V": 77.4, "PBE0-D3(BJ)": 69.0, "r²SCAN-D4": 62.2, "LC-ωPBE-D3(BJ)": 74.1, "ωB97M-V in C-PCM": 73.4}, "energy_without_thermal_terms_by_ωB97M-V_kJ_per_mol": -1.6, "centre": "Si6", "centre's_charge": 1.88, "centre's_neighbours": [{"atoms": "Si6–O5", "group": "O(Si), which leaves", "length_ang": 1.903, "bond_order": 0.41, "charge": -0.94, "hydrogen_bonds_accepted": 1}, {"atoms": "Si6–O7", "group": "OH", "length_ang": 1.659, "bond_order": 0.74, "charge": -0.91, "hydrogen_bonds_accepted": 0, "angle_from_the_leaving_atom": 88}, {"atoms": "Si6–O8", "group": "OH", "length_ang": 1.737, "bond_order": 0.59, "charge": -0.9, "hydrogen_bonds_accepted": 1, "angle_from_the_leaving_atom": 175}, {"atoms": "Si6–O9", "group": "OH", "length_ang": 1.67, "bond_order": 0.69, "charge": -0.88, "hydrogen_bonds_accepted": 1, "angle_from_the_leaving_atom": 88}, {"atoms": "Si6–O14", "group": "O(P)", "length_ang": 1.693, "bond_order": 0.59, "charge": -0.98, "hydrogen_bonds_accepted": 0, "angle_from_the_leaving_atom": 84}], "other_changing_bonds": [{"atoms": "O5–H32", "length_ang": 1.262, "bond_order": 0.37}, {"atoms": "O17–H32", "length_ang": 1.172, "bond_order": 0.46}]}, "the products' complex"], "barrier_at_25_C_kJ_per_mol": {"ωB97M-V": 77.4, "PBE0-D3(BJ)": 76.1, "r²SCAN-D4": 71.7, "LC-ωPBE-D3(BJ)": 74.1, "ωB97M-V in C-PCM": 76.7}}, "a_third_path": {"mechanism": "associative: the centre takes a new group, and the bond breaks afterwards", "points": ["the reactants' complex", {"point": "saddle 5", "what": "Between the two ends of its descents, Si6–O14 forms and H22 moves from O15 to O8.", "unstable_mode_per_cm": "150i", "that_mode_mostly_changes": ["Si6–O14", "O15–H22"], "free_energy_at_25_C_kJ_per_mol": {"ωB97M-V": 64.2, "PBE0-D3(BJ)": 57.0, "r²SCAN-D4": 51.5, "LC-ωPBE-D3(BJ)": 63.9, "ωB97M-V in C-PCM": 62.9}, "energy_without_thermal_terms_by_ωB97M-V_kJ_per_mol": -15.0, "centre": "Si6", "centre's_charge": 1.93, "centre's_neighbours": [{"atoms": "Si6–O5", "group": "O(Si), which leaves", "length_ang": 1.618, "bond_order": 0.7, "charge": -1.02, "hydrogen_bonds_accepted": 0}, {"atoms": "Si6–O7", "group": "OH", "length_ang": 1.617, "bond_order": 0.81, "charge": -0.92, "hydrogen_bonds_accepted": 0, "angle_from_the_leaving_atom": 119}, {"atoms": "Si6–O8", "group": "OH₂", "length_ang": 1.75, "bond_order": 0.52, "charge": -0.72, "hydrogen_bonds_accepted": 0, "angle_from_the_leaving_atom": 94}, {"atoms": "Si6–O9", "group": "OH", "length_ang": 1.629, "bond_order": 0.77, "charge": -0.9, "hydrogen_bonds_accepted": 0, "angle_from_the_leaving_atom": 117}, {"atoms": "Si6–O14", "group": "O(P)", "length_ang": 2.392, "bond_order": 0.18, "charge": -1.01, "hydrogen_bonds_accepted": 1, "angle_from_the_leaving_atom": 82}], "other_changing_bonds": [{"atoms": "O8–H22", "length_ang": 1.098, "bond_order": 0.53}, {"atoms": "O15–H22", "length_ang": 1.36, "bond_order": 0.29}]}, {"point": "intermediate 3", "what": "an adduct", "molecules": "Si₂H₉PO₁₁ + 3 H₂O", "free_energy_at_25_C_kJ_per_mol": {"ωB97M-V": 35.5, "PBE0-D3(BJ)": 34.9, "r²SCAN-D4": 29.9, "LC-ωPBE-D3(BJ)": 36.5, "ωB97M-V in C-PCM": 31.7}, "energy_without_thermal_terms_by_ωB97M-V_kJ_per_mol": -49.4, "centre": "Si6", "centre's_charge": 1.89, "centre's_neighbours": [{"atoms": "Si6–O5", "group": "O(Si), which leaves", "length_ang": 1.649, "bond_order": 0.68, "charge": -1.02, "hydrogen_bonds_accepted": 0}, {"atoms": "Si6–O7", "group": "OH", "length_ang": 1.653, "bond_order": 0.73, "charge": -0.88, "hydrogen_bonds_accepted": 1, "angle_from_the_leaving_atom": 119}, {"atoms": "Si6–O8", "group": "OH₂", "length_ang": 1.999, "bond_order": 0.34, "charge": -0.69, "hydrogen_bonds_accepted": 0, "angle_from_the_leaving_atom": 84}, {"atoms": "Si6–O9", "group": "OH", "length_ang": 1.652, "bond_order": 0.74, "charge": -0.91, "hydrogen_bonds_accepted": 0, "angle_from_the_leaving_atom": 120}, {"atoms": "Si6–O14", "group": "O(P)", "length_ang": 1.736, "bond_order": 0.54, "charge": -0.98, "hydrogen_bonds_accepted": 0, "angle_from_the_leaving_atom": 94}]}, {"point": "saddle 6", "what": "Between the two ends of its descents, Si6–O5 breaks, H26 moves from O13 to O5, H28 moves from O15 to O12 and H29 moves from O8 to O15.", "unstable_mode_per_cm": "235i", "that_mode_mostly_changes": ["O13–H26", "O5–H26"], "free_energy_at_25_C_kJ_per_mol": {"ωB97M-V": 77.9, "PBE0-D3(BJ)": 69.3, "r²SCAN-D4": 64.5, "LC-ωPBE-D3(BJ)": 73.6, "ωB97M-V in C-PCM": 73.0}, "energy_without_thermal_terms_by_ωB97M-V_kJ_per_mol": 13.6, "centre": "Si6", "centre's_charge": 1.9, "centre's_neighbours": [{"atoms": "Si6–O5", "group": "OH(Si), which leaves", "length_ang": 2.069, "bond_order": 0.31, "charge": -0.9, "hydrogen_bonds_accepted": 0}, {"atoms": "Si6–O7", "group": "OH", "length_ang": 1.624, "bond_order": 0.8, "charge": -0.91, "hydrogen_bonds_accepted": 0, "angle_from_the_leaving_atom": 92}, {"atoms": "Si6–O8", "group": "OH₂", "length_ang": 1.78, "bond_order": 0.49, "charge": -0.72, "hydrogen_bonds_accepted": 0, "angle_from_the_leaving_atom": 175}, {"atoms": "Si6–O9", "group": "OH", "length_ang": 1.643, "bond_order": 0.76, "charge": -0.91, "hydrogen_bonds_accepted": 0, "angle_from_the_leaving_atom": 86}, {"atoms": "Si6–O14", "group": "O(P)", "length_ang": 1.656, "bond_order": 0.66, "charge": -0.99, "hydrogen_bonds_accepted": 0, "angle_from_the_leaving_atom": 85}], "other_changing_bonds": [{"atoms": "O5–H26", "length_ang": 1.108, "bond_order": 0.52}, {"atoms": "O8–H29", "length_ang": 1.028, "bond_order": 0.64}, {"atoms": "O13–H26", "length_ang": 1.337, "bond_order": 0.3}, {"atoms": "O15–H29", "length_ang": 1.545, "bond_order": 0.18}]}, "the products' complex"], "barrier_at_25_C_kJ_per_mol": {"ωB97M-V": 77.9, "PBE0-D3(BJ)": 76.4, "r²SCAN-D4": 74.0, "LC-ωPBE-D3(BJ)": 73.6, "ωB97M-V in C-PCM": 76.3}}, "net_reaction": {"about": "That bond's reaction with the neutral reagent, between separate molecules in the continuum with no explicit water, each at 1 mol/L but for water, which is pure. Against eight measured equilibria, ωB97M-V's net reactions are 28 kJ/mol (109%) too favourable for the four in which HF replaces a borate's OH, and 6 (47%) off on average for the rest.", "smiles": "O=P(O)(O)O + O[Si](O)(O)O[Si](O)(O)O >> O=P(O)(O)O[Si](O)(O)O + O[Si](O)(O)O", "free_energy_at_25_C_kJ_per_mol": {"ωB97M-V": 7.5, "PBE0-D3(BJ)": 7.2, "r²SCAN-D4": 7.6, "LC-ωPBE-D3(BJ)": 7.4, "CCSD(T)": 7.5, "ωB97M-V in C-PCM": 6.6}, "energy_without_thermal_terms_by_ωB97M-V_kJ_per_mol": 7.2}, "starts_in_the_search": 9202, "series": ["Si–OSi(OH)₃, with OH or F on the centre, in which what changes is the number of F groups on the centre", "Si(OH)–OSi(OH)₃, with OH or OSi(OH)₃ on the centre, in which what changes is the number of OSi(OH)₃ groups on the centre", "Si(OH)₃ bound to another Si through O, in which what changes is the group that leaves", "Si(OH)₃ bound to a glass's dopant through O, in which what changes is the group that leaves", "Si–OSi(OH)₃, with OH or CH₃ on the centre, in which what changes is the number of CH₃ groups on the centre", "M(OH)₃–OM(OH)₃, in which what changes is the element M", "M(OH)₃–OSi(OH)₃, in which what changes is the element M", "Si(OH)₃–OSi(OH)₃ with each etchant"], "structures_ang": {"the separate cluster": ["O -1.557 0.473 2.389", "Si -0.546 -0.387 1.442", "O -1.241 -1.705 0.764", "O 0.661 -0.760 2.476", "O -0.027 0.503 0.187", "Si 0.542 0.548 -1.333", "O -0.601 0.223 -2.450", "O 1.672 -0.627 -1.416", "O 1.112 2.045 -1.658", "H -2.380 0.815 2.008", "H -1.608 -2.391 1.341", "H 1.400 -1.299 2.157", "H -1.300 0.872 -2.620", "H 2.145 -0.771 -2.250", "H 1.728 2.463 -1.038"], "the reactants' complex": ["O -2.250 -1.815 1.310", "Si -1.734 -1.849 -0.232", "O -0.090 -1.952 -0.192", "O -2.437 -3.088 -1.022", "O -2.147 -0.517 -1.072", "Si -1.896 1.091 -1.241", "O -2.102 1.855 0.182", "O -0.396 1.339 -1.839", "O -2.937 1.725 -2.325", "O 1.294 -0.666 1.625", "P 0.529 0.466 2.413", "O 1.202 1.821 2.100", "O 0.921 0.291 3.936", "O -0.944 0.404 2.166", "O 3.139 0.078 -0.483", "O 1.214 -0.785 -2.191", "O 1.647 2.390 -0.290", "H -1.857 -1.074 1.832", "H 0.405 -1.656 -1.007", "H -2.325 -3.990 -0.688", "H -1.695 1.421 0.973", "H 0.160 0.558 -2.100", "H -3.877 1.780 -2.095", "H 0.740 -1.192 0.961", "H 1.352 2.076 1.082", "H 0.503 -0.466 4.383", "H 4.092 -0.101 -0.471", "H 2.783 -0.258 0.363", "H 2.043 -0.523 -1.718", "H 1.480 -1.196 -3.028", "H 2.317 1.697 -0.493", "H 0.867 2.136 -0.838"], "saddle 1": ["O -2.914 -0.116 0.360", "Si -2.440 -0.552 -1.126", "O -3.572 -1.499 -1.833", "O -2.297 0.854 -1.990", "O -1.103 -1.470 -1.156", "Si 0.445 -1.618 -0.646", "O 0.732 -3.240 -0.939", "O 1.670 -0.995 -1.566", "O 0.653 -1.530 1.011", "O 0.031 2.338 1.528", "P 0.193 2.031 -0.009", "O 1.501 2.754 -0.447", "O -0.967 2.797 -0.750", "O 0.153 0.578 -0.292", "O -1.092 0.114 2.370", "O 3.333 0.992 -0.482", "O 2.672 0.154 2.055", "H -2.275 -0.009 1.107", "H -4.448 -1.125 -2.009", "H -2.124 0.800 -2.943", "H -0.010 -3.848 -0.808", "H 2.156 -1.673 -2.062", "H 0.839 -2.393 1.415", "H -0.432 1.579 2.000", "H 2.315 2.103 -0.476", "H -1.532 2.166 -1.288", "H -1.315 -0.145 3.277", "H -0.440 -0.547 2.031", "H 2.837 0.289 -0.961", "H 3.265 0.703 0.463", "H 2.224 0.923 2.440", "H 1.942 -0.414 1.727"], "intermediate 1": ["O -3.066 -0.182 0.358", "Si -2.551 -0.578 -1.128", "O -3.618 -1.575 -1.865", "O -2.470 0.855 -1.964", "O -1.150 -1.386 -1.146", "Si 0.422 -1.261 -0.596", "O 0.768 -2.926 -0.883", "O 1.746 -0.802 -1.546", "O 0.655 -1.348 1.086", "O -0.034 2.273 1.448", "P 0.252 2.018 -0.086", "O 1.559 2.662 -0.440", "O -0.911 2.724 -0.892", "O 0.130 0.528 -0.347", "O -1.245 0.118 2.343", "O 3.366 0.889 -0.426", "O 2.915 0.024 1.950", "H -2.434 -0.063 1.111", "H -4.525 -1.265 -2.007", "H -2.318 0.818 -2.921", "H -0.002 -3.508 -0.822", "H 2.183 -1.567 -1.953", "H 0.823 -2.257 1.381", "H -0.557 1.536 1.887", "H 2.725 1.704 -0.454", "H -1.553 2.083 -1.316", "H -1.454 -0.073 3.270", "H -0.537 -0.516 2.062", "H 2.840 0.187 -0.943", "H 3.304 0.570 0.552", "H 2.670 0.760 2.533", "H 2.068 -0.444 1.752"], "saddle 2": ["O -1.942 3.053 0.551", "Si -0.637 2.559 -0.300", "O -0.720 3.414 -1.686", "O 0.797 2.878 0.401", "O -0.775 0.942 -0.640", "Si -1.158 -0.526 0.460", "O -2.412 -0.925 -0.545", "O -1.199 0.560 1.736", "O -1.479 -1.887 1.505", "O 2.602 -1.028 1.271", "P 1.540 -1.972 0.599", "O 0.880 -2.839 1.736", "O 2.187 -2.777 -0.465", "O 0.403 -1.052 0.055", "O 1.494 1.091 2.395", "O 1.285 -2.030 -2.950", "O 0.080 0.287 -2.804", "H -2.165 2.468 1.295", "H 0.084 3.547 -2.209", "H 1.139 2.296 1.119", "H -2.583 -0.312 -1.274", "H -1.583 0.192 2.546", "H -2.102 -2.537 1.148", "H 2.225 -0.241 1.777", "H -0.114 -2.613 1.804", "H 0.676 -2.723 -3.249", "H 1.801 1.401 3.262", "H 0.542 0.880 2.498", "H 0.524 -0.625 -2.827", "H 1.620 -2.341 -2.073", "H -0.651 0.260 -3.444", "H -0.358 0.603 -1.693"], "intermediate 2": ["O -0.643 3.314 -0.909", "Si -0.119 1.767 -1.005", "O -0.495 1.151 -2.443", "O 1.468 1.756 -0.686", "O -0.936 0.961 0.228", "Si -1.042 -0.868 0.773", "O -2.631 -0.756 0.325", "O -0.488 -0.304 2.245", "O -1.069 -2.551 1.193", "O 2.653 -1.330 -0.170", "P 1.368 -2.084 -0.665", "O 1.154 -3.331 0.269", "O 1.516 -2.448 -2.094", "O 0.152 -1.129 -0.395", "O 2.119 0.495 1.653", "O 1.071 -0.427 -3.844", "O -2.493 2.354 1.703", "H -1.487 3.554 -1.319", "H 0.123 0.543 -2.949", "H 1.778 1.402 0.180", "H -3.126 -1.583 0.423", "H -0.426 -0.981 2.936", "H -1.553 -2.832 1.982", "H 2.533 -0.703 0.607", "H 0.274 -3.245 0.773", "H 1.920 0.005 -4.028", "H 2.724 0.786 2.352", "H 1.254 0.296 2.079", "H -3.274 2.655 1.210", "H 1.291 -1.187 -3.249", "H -2.069 3.168 2.021", "H -1.549 1.550 0.804"], "saddle 3": ["O -2.393 2.707 0.245", "Si -0.921 2.545 -0.442", "O -0.978 3.479 -1.777", "O 0.324 3.061 0.474", "O -0.729 0.947 -0.823", "Si -1.263 -0.865 0.302", "O -2.215 -1.146 -0.992", "O -1.638 -2.247 1.201", "O -1.591 0.260 1.473", "O 2.364 -0.682 1.589", "P 1.548 -1.815 0.882", "O 0.852 -2.663 2.019", "O 2.428 -2.609 -0.004", "O 0.377 -1.119 0.105", "O 0.856 1.253 2.505", "O 1.048 0.463 -2.618", "O 2.077 -2.047 -2.678", "H -2.599 2.006 0.888", "H -0.154 3.824 -2.152", "H 0.619 2.494 1.225", "H -2.219 -0.465 -1.682", "H -2.020 -2.998 0.722", "H -2.120 -0.079 2.213", "H 1.819 0.058 2.013", "H -0.138 -2.723 1.890", "H 1.397 -0.468 -2.653", "H 0.978 1.551 3.420", "H -0.058 0.902 2.448", "H 1.440 -2.691 -3.023", "H 0.715 0.650 -3.508", "H 2.217 -2.307 -1.736", "H -0.025 0.724 -1.528"], "the products' complex": ["O 3.126 0.088 -2.445", "Si 2.180 1.411 -2.522", "O 2.349 2.382 -1.194", "O 2.665 2.329 -3.784", "O 0.599 1.058 -2.628", "Si 0.474 0.721 1.444", "O 0.940 2.236 1.118", "O -0.244 0.682 2.913", "O 1.669 -0.363 1.349", "O -2.815 -0.410 -0.781", "P -1.378 -0.877 -0.408", "O -1.454 -2.094 0.578", "O -0.576 -1.215 -1.613", "O -0.758 0.317 0.410", "O -2.328 -1.197 2.894", "O 2.002 -1.808 -0.889", "O -4.247 0.030 1.303", "H 2.282 -2.735 -0.834", "H 3.233 2.723 -0.988", "H 2.735 1.917 -4.659", "H 1.463 2.368 0.287", "H 0.259 0.895 3.714", "H 1.833 -0.920 0.541", "H -2.445 -1.770 3.667", "H -3.439 -0.223 0.018", "H 0.224 0.207 -2.296", "H 2.816 -0.671 -1.887", "H -1.820 -1.874 1.495", "H -1.630 -0.545 3.129", "H -3.700 -0.406 1.998", "H 1.076 -1.810 -1.229", "H -5.093 -0.446 1.300"], "saddle 4": ["O 0.098 2.904 1.175", "Si -0.456 2.207 -0.186", "O -1.348 3.254 -1.068", "O 0.807 1.781 -1.139", "O -1.360 0.877 0.193", "Si -0.995 -0.515 1.438", "O -2.592 -0.952 1.335", "O -0.597 -1.867 2.453", "O -0.482 0.662 2.507", "O 2.550 -1.380 0.836", "P 1.316 -2.019 0.111", "O 0.966 -3.291 0.970", "O 1.544 -2.334 -1.323", "O 0.125 -1.025 0.275", "O 3.148 0.999 0.071", "O 0.314 -0.377 -2.780", "O -2.122 -0.146 -1.876", "H 0.043 2.275 1.933", "H -2.141 3.646 -0.671", "H 0.676 1.056 -1.801", "H -3.179 -0.323 0.892", "H -1.266 -2.135 3.098", "H -0.098 0.311 3.323", "H 2.821 -0.447 0.507", "H 0.347 -2.998 1.713", "H 0.796 -1.137 -2.362", "H 3.859 1.031 -0.587", "H 2.344 1.340 -0.391", "H -1.250 -0.360 -2.342", "H 0.533 -0.387 -3.724", "H -2.590 -0.985 -1.725", "H -1.814 0.337 -0.853"], "saddle 5": ["O -2.420 1.290 2.069", "Si -1.430 1.117 0.776", "O -2.214 1.322 -0.620", "O -0.198 2.212 0.814", "O -0.873 -0.392 0.944", "Si 0.309 -1.486 1.096", "O 1.733 -1.019 1.704", "O -0.383 -2.209 2.531", "O 0.230 -2.803 0.139", "O 2.851 0.287 -2.577", "P 2.214 0.424 -1.139", "O 3.275 0.236 -0.094", "O 1.664 1.928 -1.167", "O 1.031 -0.520 -0.970", "O -2.021 -0.887 3.798", "O 1.000 0.518 -4.436", "O -1.015 -0.056 -2.596", "H 0.927 1.425 -4.771", "H -1.855 0.853 -1.424", "H 0.298 2.328 1.641", "H 2.400 -0.580 1.107", "H -1.100 -1.631 3.130", "H 0.604 -2.662 -0.746", "H -1.661 -0.585 4.649", "H 0.182 0.372 -3.903", "H 1.008 2.117 -0.449", "H -2.843 2.137 2.279", "H -2.232 -0.069 3.288", "H 0.105 -2.853 3.071", "H -1.502 -0.866 -2.813", "H -0.264 -0.340 -2.002", "H 2.181 0.391 -3.328"], "intermediate 3": ["O -2.354 -0.757 -1.626", "Si -2.287 0.282 -0.382", "O -3.552 1.310 -0.492", "O -2.307 -0.594 1.017", "O -0.973 1.239 -0.343", "Si 0.648 1.065 -0.098", "O 1.692 2.078 -0.884", "O 0.380 2.498 1.271", "O 1.187 0.161 1.175", "O -0.152 -2.242 -2.315", "P 1.021 -1.650 -1.614", "O 2.359 -1.767 -2.423", "O 1.310 -2.362 -0.232", "O 0.838 -0.144 -1.330", "O -0.806 -2.923 1.121", "O -1.496 1.380 2.837", "O 3.661 0.491 -2.242", "H -2.239 1.954 3.089", "H -4.442 0.945 -0.603", "H -2.081 -0.056 1.811", "H 1.853 2.960 -0.519", "H 1.156 2.707 1.817", "H 1.449 -0.750 0.955", "H -1.343 -3.633 0.735", "H -1.113 1.083 3.679", "H 0.466 -2.639 0.281", "H -1.587 -1.335 -1.872", "H -1.381 -2.120 1.098", "H -0.327 2.191 1.909", "H 4.447 0.450 -1.675", "H 2.931 -0.925 -2.364", "H 3.044 1.104 -1.783"], "saddle 6": ["O 2.269 -0.617 -3.309", "Si 1.445 0.421 -2.366", "O 2.424 1.460 -1.567", "O 0.339 1.145 -3.326", "O 0.609 -0.275 -1.149", "Si 0.402 -0.071 0.900", "O 1.376 1.228 0.918", "O 0.076 0.035 2.647", "O 0.988 -1.602 1.006", "O -3.292 0.411 -0.785", "P -2.311 -0.693 -0.236", "O -3.054 -1.586 0.702", "O -1.551 -1.350 -1.386", "O -1.209 0.137 0.575", "O -2.002 -1.360 3.219", "O -2.245 1.958 -2.611", "O 2.033 -0.193 4.315", "H -2.763 1.938 -3.431", "H 3.143 1.945 -1.998", "H 0.558 1.401 -4.235", "H 1.872 1.466 0.106", "H 0.850 -0.061 3.301", "H 1.305 -1.997 0.180", "H -1.784 -2.244 3.554", "H -2.893 1.003 -1.506", "H -0.327 -0.814 -1.398", "H 3.035 -1.092 -2.952", "H -2.441 -1.510 2.340", "H -0.726 -0.528 2.957", "H 2.534 0.636 4.390", "H -1.344 1.660 -2.869", "H 2.683 -0.850 4.015"]}, "run_times": ["search by a learned potential (OrbMol-v2) plus a model of solvation (32 atoms): 1,184 s on 32 vCPUs (AMD EPYC).", "convergence of saddles, with the descents to their ends, by B3LYP-D4 in C-PCM water, in PySCF, 6 runs (32 atoms): 822 to 1,611 s each on 16 vCPUs (AMD EPYC, Intel Xeon).", "relaxation of the lowest candidates by B3LYP-D4 in C-PCM water, in PySCF, 7 runs (32 atoms): 239 to 936 s each on 16 vCPUs (AMD EPYC).", "vibrations by B3LYP-D4 in C-PCM water, in PySCF, 12 runs (32 atoms): 1,097 to 1,640 s each on 32 vCPUs (AMD EPYC, Intel Xeon).", "def2-TZVPD single points in PySCF, in four functionals in SMD water, and in ωB97M-V also in C-PCM and a vacuum, 12 runs (32 atoms): 1,078 to 1,768 s each on 8 vCPUs (AMD EPYC, Intel Xeon).", "search by a learned potential (OrbMol-v2) plus a model of solvation, 4 runs (14 to 17 atoms): 152 to 428 s each on 16 vCPUs (AMD EPYC, Intel Xeon).", "relaxation of the lowest candidates by B3LYP-D4 in C-PCM water, in PySCF, 2 runs (14 to 15 atoms): 173 to 308 s each on 8 vCPUs (Intel Xeon).", "vibrations by B3LYP-D4 in C-PCM water, in PySCF, 4 runs (14 to 17 atoms): 172 to 213 s each on 16 vCPUs (AMD EPYC).", "relaxation of the lowest candidates by B3LYP-D4 in C-PCM water, in PySCF, 4 runs (8 to 17 atoms): 57 to 276 s each on 4 vCPUs (AMD EPYC, Intel Xeon).", "def2-TZVPD single points in PySCF, in four functionals in SMD water, and in ωB97M-V also in C-PCM and a vacuum, 6 runs (8 to 17 atoms): 118 to 320 s each on 4 vCPUs (AMD EPYC, Intel Xeon).", "search by a learned potential (OrbMol-v2) plus a model of solvation, 2 runs (8 to 9 atoms): 161 to 208 s each on 4 vCPUs (AMD EPYC).", "vibrations by B3LYP-D4 in C-PCM water, in PySCF, 2 runs (8 to 9 atoms): 62 to 79 s each on 4 vCPUs (AMD EPYC)."]}